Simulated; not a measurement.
{"material": "A free film of β (C2/m) Ga2O3 with (100) faces, 6 layers of cations thick, with its lattice free, bare", "series": ["A free film of β (C2/m) Ga2O3 with (100) faces, 6 layers of cations thick, bare. What changes is the strain."], "method": "Plane-wave PAW DFT in VASP 6.6.1, with static nuclei and a 600 eV cutoff, on a neutral periodic film of Ga12O18 with 14 Å of vacuum and a dipole correction. It was cut from the crystal's r²SCAN+rVV10 structure (indexed on a cell of 12.246, 3.042 and 5.813 Å at 90.0°, 103.8° and 90.0°), with a face of 3.042 × 5.813 Å at 90.0°. Energies are on a 3×3 k-mesh that is shifted off Γ. Levels are on a 6×4 one with Γ, which can miss a band's edge, and so are HSE06's energies, as differences from r²SCAN+rVV10's. One-shot HSE06 is HSE06's energy and levels on r²SCAN+rVV10's orbitals, without self-consistency. There is no vibrational energy, substrate or electrode. It began as the film that was found at that lattice with the help of the learned potential PET-MAD, whose search is in its own record, and r²SCAN+rVV10 then relaxed its atoms and its face's cell, with steps from PET-MAD. Areas are those before that, and its bonds are compared with the crystal's with that strain undone. Every atom was free, with no symmetry. The other functionals' values are single points on that structure and on its crystal's. By our own marks, a film keeps its phase if at most a twentieth of its middle layers' bonds break, as few are new, and as vectors they lie within 0.35 Å of the crystal's on average. A bond that moves by over 1.2 Å counts as broken.", "known_errors": ["r²SCAN+rVV10's bare surface energies, as means over Wulff shapes, against 17 measured on oxides, nearly all by calorimetry on powders: 28% off on average (our mark is 25%), and 7 are too large in size; the changes between them are 79% off (mark 50%), and 37 of 49 go the right way. This missed our marks. The measurements disagree too: monoclinic ZrO2 has 3.45 J/m² by its heat of solution (Radha et al., 2009), and 1.93 by that of adsorbing water (Drazin and Castro, 2015).", "r²SCAN+rVV10's shifts of the outer atoms, against 18 from diffraction on TiO2, Al2O3, MgO and ZnO: 64% off on average (our mark is 40%), and 12 are too large in size; 16 of 18 have the right sign. This missed our marks.", "The crystals' ionisation energies in HSE06, one-shot or self-consistent, against 9 from photoemission on oxides and GaN: 7% off on average (our mark is 10%), and 3 are too large in size; the changes between them are 71% off (mark 50%), and 24 of 27 go the right way. This missed our marks.", "A search with twice the effort, from another seed, found a lower form, by over 0.02 J/m², in 0 of 40 bare films that keep their phase. The largest gain was 0.00 J/m², or 0% of their mean surface energy.", "The records give the forms so found, but a film with no such start may have missed as much.", "In PBEsol, Quantum ESPRESSO's energies for each area differ from VASP's by 1.1% on average, in 82 of our bare films.", "On average over the 11 of our bare Ga2O3 films that had both, one-shot HSE06 differs from self-consistent HSE06 by 0.3% in the energy for each area, +0.09 eV (+1.2%) in the ionisation energy and +0.02 eV (+0.5%) in the gap."], "thickness_at_the_crystal's_density_nm": 1.78, "r²SCAN+rVV10_phase": "Of the 28 bonds that its middle has as cut, it has broken 0, and it has made 0 new. As vectors they lie 0.03 Å from the crystal's. The coordination there is 4.9. So it keeps its phase.", "energies": {"about": "The film's energy over that of its crystal, for the area of its two faces, so it's their mean.", "surface_energy_J_per_m2": {"r²SCAN+rVV10": 0.856, "r²SCAN": 0.654, "PBEsol": 0.567, "LDA": 0.706, "one-shot HSE06": 0.51, "spread_as_percent_of_the_main_value": 40}, "the_compound's_usual_phase": "β (C2/m)", "the_film's_energy_over_that_phase's_crystal_meV_per_cation": {"r²SCAN+rVV10": 157.5, "r²SCAN": 120.3, "PBEsol": 104.4, "LDA": 130.0, "one-shot HSE06": 93.8}}, "r²SCAN+rVV10_stress": {"principal_strains_percent": [-0.65, -1.22], "energy_gained_by_freeing_the_lattice_meV_per_cation": 5.9}, "levels_eV": {"the_top's_vacuum_over_the_bottom's": {"r²SCAN+rVV10": 0.0, "r²SCAN": 0.0, "PBEsol": 0.0, "LDA": 0.0}, "about_the_edges": "Against the vacuum beside each face. The film's own edges are its last filled and first empty levels, wherever in the film they lie. The crystal's edges are those of the bulk, placed by the mean potential at the middle layers' cations, so they leave out surface states and confinement.", "the_film's_own_edges": {"r²SCAN+rVV10": {"top": {"ionisation_energy": 7.39, "electron_affinity": 4.41}, "bottom": {"ionisation_energy": 7.39, "electron_affinity": 4.41}, "gap": 2.98}, "one-shot HSE06": {"top": {"ionisation_energy": 8.23, "electron_affinity": 4.09}, "bottom": {"ionisation_energy": 8.23, "electron_affinity": 4.09}, "gap": 4.14}}, "the_crystal's_edges": {"r²SCAN+rVV10": {"top": {"ionisation_energy": 7.36, "electron_affinity": 4.42}, "bottom": {"ionisation_energy": 7.36, "electron_affinity": 4.42}, "gap": 2.94}, "one-shot HSE06": {"top": {"ionisation_energy": 8.21, "electron_affinity": 4.09}, "bottom": {"ionisation_energy": 8.21, "electron_affinity": 4.09}, "gap": 4.12}}}, "r²SCAN+rVV10_structure": {"about": "Coordinations are Hoppe's effective ones, with their weighted bond lengths. An anion's charge is Bader's, with its hydrogens'. A face's anions are those down to 1.2 Å under its outer layer of cations.", "space_group_within_0.05_A": "P2/m", "its_cut_leaves_two_like_faces": true, "the_crystal": {"coordination": 4.9, "bond_A": 1.931, "bader_charge_e": 1.95, "anions": ["4 O on 3 cations at 1.89 Å, -1.30 e", "2 O on 4 cations at 2.01 Å, -1.31 e"]}, "layers_of_cations_from_the_top": {"coordination": [4.5, 4.9, 4.9, 4.9, 4.9, 4.5], "bond_A": [1.913, 1.923, 1.926, 1.926, 1.923, 1.913], "bader_charge_e": [1.93, 1.96, 1.96, 1.96, 1.96, 1.93]}, "spacings_between_them_A": [2.989, 2.984, 2.993, 2.984, 2.99], "their_changes_from_the_crystal's_percent": [0.6, 0.3, 0.7, 0.3, 0.6], "each_face's_anions_and_any_foreign_ones_inside": {"top": ["2 O on 3 cations at 1.94 Å, -1.28 e"], "bottom": ["2 O on 3 cations at 1.94 Å, -1.28 e"]}, "cell_A": [[3.005, 0.0, 0.0], [0.0, 5.775, 0.0], [0.0, 0.0, 30.1]], "fractional_positions": {"O": "0.4935 0.7107 0.7678; 0.4935 0.2760 0.7672; 0.9935 0.9910 0.7017; 0.9937 0.4977 0.6956; 0.4939 0.2152 0.6320; 0.4942 0.7697 0.6301; 0.9946 0.9696 0.5689; 0.9949 0.5201 0.5668; 0.4951 0.2381 0.5014; 0.4952 0.7499 0.4987; 0.9955 0.4680 0.4333; 0.9954 0.0185 0.4312; 0.4955 0.2180 0.3699; 0.4955 0.7724 0.3680; 0.9958 0.4893 0.3044; 0.9957 0.9958 0.2983; 0.4957 0.7104 0.2328; 0.4957 0.2757 0.2322", "Ga": "0.9935 0.4937 0.7587; 0.4935 0.9925 0.7377; 0.4936 0.4922 0.6610; 0.9940 0.0063 0.6367; 0.4949 0.7325 0.5629; 0.9951 0.2445 0.5365; 0.9953 0.7437 0.4635; 0.4956 0.2558 0.4371; 0.9955 0.9815 0.3633; 0.4958 0.4955 0.3390; 0.4957 0.9939 0.2623; 0.9957 0.4926 0.2414"}}, "run_times": ["a crystal's r²SCAN+rVV10 relaxation in VASP, with steps from PET-MAD (10 atoms): 616 s on 16 vCPUs (AMD EPYC).", "a search of the faces with the learned potential PET-MAD, 2 runs (30 atoms): 122 to 187 s each on 16 vCPUs (AMD EPYC).", "a film's r²SCAN+rVV10 relaxation in VASP, with steps from PET-MAD, 2 runs (30 atoms): 714 to 1,644 s each on 16 vCPUs (AMD EPYC, Intel Xeon).", "relaxations with the learned potential PET-MAD (30 atoms): 34 s on 8 vCPUs (Intel Xeon).", "a film's single points in VASP, in r²SCAN+rVV10, r²SCAN, PBEsol and the LDA, with Bader's charges by critic2 (30 atoms): 767 s on 16 vCPUs (AMD EPYC).", "a film's one-shot HSE06 single point in VASP, after one in r²SCAN+rVV10 (30 atoms): 2,669 s on 16 vCPUs (AMD EPYC).", "a crystal's single points in VASP, in r²SCAN+rVV10, r²SCAN, PBEsol and the LDA, with Bader's charges by critic2 (10 atoms): 304 s on 8 vCPUs (AMD EPYC).", "a crystal's one-shot HSE06 single point in VASP, after one in r²SCAN+rVV10, 2 runs (10 atoms): 387 to 464 s each on 16 vCPUs (AMD EPYC).", "a crystal's single points in VASP, in r²SCAN+rVV10, r²SCAN, PBEsol and the LDA, with Bader's charges by critic2 (10 atoms): 281 s on 16 vCPUs (Intel Xeon)."]}